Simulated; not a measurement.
{"material": "amorphous SiO₂/largely crystalline HfO₂ with an oxide layer of 50% Lu and 50% Tl", "family": "dipole layers between amorphous silica and largely crystalline hafnia", "design": {"dopant": "Tl", "codopant": "Lu", "share": 50}, "added_cations_1e14_per_cm2": {"Lu": 3.63, "Tl": 3.63}, "method": "Learned potentials made this structure. NEP89 quenched the two films, and PET-MAD relaxed them, and then, with every mass set to 25 u, melted the middle of the stack at 5000 K, held it at 3200 K for 4.5 ps, cooled it to 1400 K in 9 ps and then to 100 K, and relaxed it. r²SCAN in our DFT code at 500 eV (PAW, Γ point, dipole correction) then relaxed it for up to 12 steps, towards 0.12 eV/Å. Atoms tagged 0 stayed where the potentials put them, and those tagged 2 moved as one body. The undoped stacks' and crystalline oxides' values were calculated beforehand in our DFT code, with the same PAW files. A threshold shift is the vacuum step of a blank, which is the same stack with a layer of HfO₂, less this stack's.", "check_against_measurements": {"summary": "This method missed its check against measured shifts twice. At first, against the stack with no layer, only three of La, Al, Y, Mg and Sc had the right sign, where four were asked. The blank was brought in after that, and Ti, Ta, Sr and three lanthanides were tried, the last with Y standing in for them in the melt. Differences between layers were then 0.32 V off (root mean square), where 0.25 was allowed and predicting no change gives 0.44. Against the blank, ten of the 11 shifts were too negative, and two of the three measured as positive weren't reproduced. The most negative shift was about twice the largest reported for it, and for the four new elements with negative measured shifts, differences were no better than predicting none. So the check supports a large change's direction, and not its size. Most measured doses are unknown, and two values are inferred from abstracts. The other elements, and the gap, thickness and energy, are unchecked.", "properties": {"threshold shift": {"bar": "missed, with differences between layers 0.32 V off, where 0.25 was allowed and predicting no change gives 0.44, and two of three measured positive shifts not reproduced", "least_change_taken_as_resolved": "0.75 V"}}}, "limits": "There is no silicon channel, gate metal or fixed charge, and the layer was put at the interface by hand. The potentials have no explicit long-range electrostatics. PET-MAD's energies favour large dipoles more than r²SCAN's do, so it probably exaggerates differences between layers. The slab's free faces can set its gap. The melt's height is fixed by an assumed volume for each oxide, which the added thickness mostly repeats.", "zero_of_the_shifts": "The blank only adds HfO₂ to HfO₂, which should shift nothing, yet its vacuum step lies 0.26 ± 0.05 V from that of the stack with no layer, for an unknown cause. So the zero of these shifts is unsure by about that much, and those from the blank were mostly more negative than the measured ones.", "cells": 125, "threshold_shift_V": {"mean": -0.734, "standard_error": 0.084}, "added_thickness_angstrom": {"mean": 2.545, "standard_error": 0.023}, "slab_gap_r2SCAN_plus_HSE06_opening_eV": {"mean": 4.229, "standard_error": 0.06}, "energy_per_cation_from_crystalline_oxide_eV": {"mean": -0.198, "standard_error": 0.034}, "single_cells_shifts_V": [-0.71, -2.38, -0.96, -0.02, -0.68, 0.54, -2.55, -2.3, -0.92, -0.37, -0.12, -1.25, -0.26, -1.9, 0.76, 0.17, -1.48, -2.39, -0.97, -0.04, -0.14, -1.12, -1.01, -0.07, -1.16, 0.05, -1.72, -0.56, -1.37, 0.6, -0.12, -2.14, -2.83, -0.33, -0.07, -1.93, -1.37, -0.94, -0.57, -1.66, -0.08, -0.78, -0.78, -1.44, 0.92, -0.27, 0.02, -0.62, -1.33, 0.59, -0.28, -2.54, 0.85, -0.6, -1.05, -0.71, -1.45, 0.98, -1.07, -0.44, 0.77, -0.36, -1.55, -1.37, 0.3, -1.59, 0.45, -0.53, -0.29, -0.83, -0.89, -0.32, -0.84, -0.8, -0.01, 0.03, -1.74, -1.19, -1.61, -0.85, -0.85, -0.57, -1.36, -0.77, -0.88, 1.29, -2.64, -1.38, -0.7, -3.58, -0.86, 0.27, 0.17, 0.87, -1.61, -1.55, -1.08, -1.18, -0.03, 0.28, -2.06, 0.84, -0.74, -2.69, 0.94, 0.11, -2.02, 0.04, -0.6, 0.1, -1.99, 0.77, -0.57, -1.37, -1.5, -0.05, -1.42, -0.51, -0.27, -0.94, -0.42, -1.03, -0.12, 0.58, -1.18], "report": "Means over 125 cells, each ± its standard error. Learned potentials melted, quenched and relaxed them, and r²SCAN relaxed their middles further.\nLeft out: 3 because an atom of the melt reached an outer face.\nThreshold shift from the blank: −0.73 ± 0.08 V. Single cells scatter by 0.94 V, with quartiles of −1.37, −0.74 and −0.07 V.\nThat is a dipole of −0.27 ± 0.03 D for each added cation, counted positive where the hafnia's side is positive.\nFrom the stack with no layer, the shift would be −0.45 ± 0.08 V. The check against measurements didn't settle which zero is better.\nFormal ionic charges on the same atoms, with no electronic screening, would give −1.55 ± 0.39 V from the blank.\nIn 4 of the cells, HSE06 at fixed atoms moves the shift by −0.06 ± 0.02 V. That isn't included.\nNo measured shift was compared for Lu.\nNo measured shift was compared for Tl.\nLu: effective coordination number 5.1, with Lu–O bonds of 2.19 Å. Of its oxygens, 43% also bind Si and 62% Hf. Its depths have a standard deviation of 2.0 Å.\nTl: effective coordination number 3.9, with Tl–O bonds of 2.69 Å. Of its oxygens, 59% also bind Si and 49% Hf. Its depths have a standard deviation of 2.1 Å.\nAgainst the stack with no layer, Si–O–Si bridges change by −1.3 ± 0.2 a cell, and oxygens on just one Si by +2.6 ± 0.4. Against the blank, whose HfO₂ itself opens about two bridges, they change by +0.7 ± 0.2 and −1.5 ± 0.4.\nThickness added to the stack with no layer: +2.55 ± 0.02 Å. The melt was held 2.55 Å taller, by an assumed 35.1 Å³ for each added cation with its oxygen, so this thickness mostly repeats an input.\nGap of the whole slab: 4.23 ± 0.06 eV, against 5.09 in the blank. It is r²SCAN's mean of 3.46 eV, plus the 0.77 eV that HSE06 adds in 4 of the cells.\nIn r²SCAN the highest filled state lies 72% on O, 22% on Tl, with 15% in the two unmelted outer layers. In r²SCAN the lowest empty state lies 40% on O, 30% on Tl, 23% on Hf, with 33% in the two unmelted outer layers. A state's shares are as our DFT code divides it among the atoms, and another division would give other shares.\nEnergy to take in a cation from Lu₂O₃ (space group 206, relaxed in r²SCAN in VASP) and Tl₂O (space group 166, at its PBEsol structure): −0.20 ± 0.03 eV. It includes what the fast quench leaves in the glass.\nr²SCAN's root mean square force on the melted atoms was 0.22 eV/Å before it relaxed them. The largest force left in a cell has a median of 0.10 eV/Å, and is at most 1.54.", "run_times": ["melt and quench of 2 cells with the learned potential PET-MAD, 64 runs (160 atoms): 1,968 to 5,215 s each on 4 vCPUs (AMD EPYC, Intel Xeon).", "r²SCAN relaxation in our DFT code, 125 runs (160 atoms): 128 to 1,288 s each on 16 vCPUs (AMD EPYC, Intel Xeon).", "HSE06 single point in our DFT code, 4 runs (160 atoms): 514 to 918 s each on 16 vCPUs (AMD EPYC, Intel Xeon)."]}